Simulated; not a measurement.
{"formula": "Mg3ZnO4", "space_group": "Pmmm", "property": "point defect", "of": {"defect": "interstitial H"}, "method": {"name": "HSE06 supercell at one k-point, with the atoms held where r²SCAN left them after a search in PBEsol, and corrected for its size", "program": "VASP 6.6.1, with our DFT code for the band gap and the permittivities, and pydefect 0.10.1 for the correction"}, "notes": ["Charges from +1 to −1 were calculated, in a supercell of 96 atoms whose images lie 10.3 Å apart. There, at one mean-value k-point, away from Γ, VASP relaxed twelve defect structures with PBEsol, and then, with r²SCAN, the best at each charge that the defect held. A relaxation stops, often at its first step in the second functional, once it is predicted to gain under 4 meV more in the first or 8 meV in the second, and that gain is counted. One that runs out of steps may have up to 50 meV left. The size correction (after Kumagai and Oba) uses a static permittivity of 11.9 to 13.0 by axis.", "Only its likeliest places were calculated, so a lower one may have been missed. Only the nearest neighbours are listed, so longer bonds may be left out.", "The remaining notes are on the crystal's structure and ground state.", "The gap in r²SCAN is typically 20 to 30% too narrow, by our tests."], "caution": "Some of these results are doubtful; see the notes after them.", "values": {"host_band_gap_eV": 4.88, "stable_charges": null, "transition_levels": [{"charges": "+1/-1", "above_valence_band_eV": null, "below_conduction_band_eV": null}]}, "structure": {"cell": {"a": 2.988, "b": 4.219, "c": 5.968}, "sites": [["Mg", "1a", 0, 0, 0], ["Mg", "2t", 0.5, 0.5, 0.2501], ["Zn", "1c", 0, 0, 0.5], ["O", "1e", 0, 0.5, 0], ["O", "1g", 0, 0.5, 0.5], ["O", "2s", 0.5, 0, 0.2447]], "relaxed_in": "r²SCAN", "starting_structure": "a calculated one from the Alexandria database"}, "ground_state": {"method": "r²SCAN", "program": "our DFT code", "energy_above_hull_meV_per_atom": 23, "magnetic_order": "none"}, "notes_on_the_results": {"notes": ["VASP then ran HSE06 on three of the defect's structures and on the perfect cell, with the atoms held. Those are the states that were stable in r²SCAN or might become so, and the hybrid hasn't tested any other charge. The valence-band top is the perfect cell's highest level, moved by r²SCAN's step from its k-point to the true top, and the gap of 4.9 eV is HSE06's by our DFT code.", "As the Fermi level rises through the gap, the defect's charge seems to go from +1 to −1. (+1/−1) isn't settled: at a charge of 0, the study in r²SCAN, with self-interaction taken out, traps its electron, and the hybrid binds it less than that study does, and by under 0.6 eV if at all, on a structure from that study. Whatever that state's energy, the charges +1 and −1 cross 4.16 eV above the valence-band top and 0.71 eV below the conduction-band bottom, so the donor level is at least that deep. The charge of −1 may not be stable at all, since the state at a charge of 0 may lie lower.", "Counting from the valence-band top, the study from r²SCAN's energies, in the same gap, has (+1/0) at 4.05 eV; (0/−1) unsettled at 4.29 eV. That study's energy at a charge of 0 isn't plain r²SCAN's, whose self-interaction tends to spread a carrier. The trapped electron's energy is taken from its orbital, as calculated in the same structure without that carrier. Not all of that study's levels are settled.", "At a charge of +1, it has 1 O at 0.96 Å. At a charge of −1, it has 2 Zn at 1.67 Å and 2 Mg at 1.90 Å.", "With self-interaction taken out, the study in r²SCAN traps an electron 0.83 eV from the conduction-band bottom, at a charge of 0. Methods can differ by half an eV or more on such a carrier, even on one structure.", "These further numbers aren't settled. A state at a charge of 0 isn't counted, since a carrier is bound less than in r²SCAN with its self-interaction taken out. If it is counted, then by HSE06's own states, at +1, 0 and −1, (+1/0) lies 0.00 eV inside the conduction band.", "HSE06 often makes so wide a gap too narrow, by a few tenths of an eV or, in the widest, by over 2 eV, so levels may lie further from one edge or both than is given, and one just inside the true gap may be missed.", "Another form of this crystal is 1 meV per atom lower, so this one may be unstable to a distortion that this supercell can't hold."], "on_the_method": {"known_error": "This sort of defect wasn't checked systematically, but donors' levels deeper than 0.1 eV were 0.3 eV from measured ones on average, and anion vacancies' 0.5 eV."}}, "run_times": {"this_property": ["Our DFT code, r²SCAN single point (8 atoms, 120 k-points): 6 s on 4 vCPUs (AMD EPYC).", "Our DFT code, HSE06 single point with band energies (8 atoms, 108 k-points, bands at 4 k-points): 30 s on 16 vCPUs (AMD EPYC).", "Our DFT code, r²SCAN single point with band energies (8 atoms, 256 k-points, bands at 4 k-points): 6 s on 4 vCPUs (AMD EPYC).", "Our DFT code, r²SCAN DFPT Γ-point phonons, permittivity and Born charges with their ground state (8 atoms, 120 k-points, further k-points of its own for the field's response): 13 s on 16 vCPUs (AMD EPYC).", "pydefect, finite-size charge corrections, 20 runs: 2 to 4 s each on 4 vCPUs, summing to 46 s.", "Its runs, timed or not, include those on the perfect crystal, and the semilocal search for the defect's structures."]}}